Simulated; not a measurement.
{"series": "Capture at the levels of N_C–Si_C in diamond", "what_changes": "the charge", "about": "These values are gathered from the members' own records, and the series may have further members that aren't given here. A pair of members is compared in the methods that have both. The methods disagree on it if two put it in opposite orders, each by more than any stated margin, and it's otherwise too close to tell if one is within that margin. Signs are counted likewise. A percentage is null where the mean size is within the margin. Agreement between methods doesn't show that they're right.", "quantities": [{"quantity": "the level above the valence band, in eV", "methods_and_checks": ["DFT, in supercells of 120 to 224 sites, with the screened hybrid HSE06, r²SCAN with 1/ε∞ of exact exchange (DD-r²SCAN), the middle-range hybrid HISS and plain r²SCAN. Each has its own band edges and its own curves, along the line between the two charges' minima. A small v is a vacancy. HSE06's levels passed their lab check, missing 55 measured ones, mostly in Si, Ge and GaN, by 0.13 eV on average (10% of the gap), while HISS's and r²SCAN's failed it. HSE06's differences within a host missed by 0.14 eV, nearly their own mean size, its only three in oxides were about 0.4 eV too shallow, and no gate oxide or silicon nitride was checked."], "members": [{"member": "(+1/0)", "note": "Its own record has further notes.", "HSE06": 3.42, "DD-r²SCAN": 3.38, "HISS": 3.73, "r²SCAN": 2.75}, {"member": "(0/-1)", "HSE06": 4.19, "DD-r²SCAN": 4.42, "HISS": 4.7, "r²SCAN": 3.71}], "agreement": {"margin": 0.03, "all methods": {"on_each_member's_sign": {"agree": 2, "disagree": 0}, "on_each_pair's_order": {"disagree": 0}}, "DD-r²SCAN against HSE06": {"on_each_member's_sign": {"agree": 2, "disagree": 0}, "on_each_pair's_order": {"disagree": 0}, "mean_difference": 0.095, "mean_absolute_difference_as_percent_of_the_mean_size": 3.5, "mean_absolute_difference_in_changes_between_members_as_percent_of_their_mean_size": 35.1}, "HISS against HSE06": {"on_each_member's_sign": {"agree": 2, "disagree": 0}, "on_each_pair's_order": {"disagree": 0}, "mean_difference": 0.41, "mean_absolute_difference_as_percent_of_the_mean_size": 10.8, "mean_absolute_difference_in_changes_between_members_as_percent_of_their_mean_size": 26.0}, "r²SCAN against HSE06": {"on_each_member's_sign": {"agree": 2, "disagree": 0}, "on_each_pair's_order": {"disagree": 0}, "mean_difference": -0.575, "mean_absolute_difference_as_percent_of_the_mean_size": 15.1, "mean_absolute_difference_in_changes_between_members_as_percent_of_their_mean_size": 24.7}}}, {"quantity": "the mean of the two charges' relaxation energies, in eV", "methods_and_checks": ["DFT, in supercells of 120 to 224 sites, with the screened hybrid HSE06, r²SCAN with 1/ε∞ of exact exchange (DD-r²SCAN), the middle-range hybrid HISS and plain r²SCAN. Each has its own band edges and its own curves, along the line between the two charges' minima. A small v is a vacancy. These missed their lab check: 20 in HSE06, mostly in GaN, were too large by 0.17 eV on average (53% of their mean), as an offset and not a factor, though changes within a host were good to 28%."], "members": [{"member": "(+1/0)", "note": "Its own record has further notes.", "HSE06": 1.41, "DD-r²SCAN": 1.49, "HISS": 1.7, "r²SCAN": 1.27}, {"member": "(0/-1)", "HSE06": 0.79, "DD-r²SCAN": 0.79, "HISS": 0.86, "r²SCAN": 0.66}], "agreement": {"margin": 0.03, "all methods": {"on_each_member's_sign": {"agree": 2, "disagree": 0}, "on_each_pair's_order": {"disagree": 0}}, "DD-r²SCAN against HSE06": {"on_each_member's_sign": {"agree": 2, "disagree": 0}, "on_each_pair's_order": {"disagree": 0}, "mean_difference": 0.04, "mean_absolute_difference_as_percent_of_the_mean_size": 3.6, "mean_absolute_difference_in_changes_between_members_as_percent_of_their_mean_size": 12.9}, "HISS against HSE06": {"on_each_member's_sign": {"agree": 2, "disagree": 0}, "on_each_pair's_order": {"disagree": 0}, "mean_difference": 0.18, "mean_absolute_difference_as_percent_of_the_mean_size": 16.4, "mean_absolute_difference_in_changes_between_members_as_percent_of_their_mean_size": 35.5}, "r²SCAN against HSE06": {"on_each_member's_sign": {"agree": 2, "disagree": 0}, "on_each_pair's_order": {"disagree": 0}, "mean_difference": -0.135, "mean_absolute_difference_as_percent_of_the_mean_size": 12.3, "mean_absolute_difference_in_changes_between_members_as_percent_of_their_mean_size": 1.6}}}, {"quantity": "the classical barrier to capturing an electron, in eV, where the level is in the gap and the curves give one under 2.5", "methods_and_checks": ["DFT, in supercells of 120 to 224 sites, with the screened hybrid HSE06, r²SCAN with 1/ε∞ of exact exchange (DD-r²SCAN), the middle-range hybrid HISS and plain r²SCAN. Each has its own band edges and its own curves, along the line between the two charges' minima. A small v is a vacancy. These missed their lab check: half of 16 in HSE06 were 0.12 to 2.3 eV where the measured activation energy is under 0.09, so a high one doesn't show that the real capture is slow."], "members": [{"member": "(+1/0)", "note": "Its own record has further notes. HSE06's is not found, as the level stops moving. r²SCAN's rests on an extended curve.", "r²SCAN": 0.0}, {"member": "(0/-1)", "r²SCAN": 0.08}]}]}